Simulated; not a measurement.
{"series": "Reduction of M(IV) with 1 × fluoride, at a net charge of −1, to M(III), with no proton", "what_changes": "the element M", "about": "These values are gathered from the members' own records, and the series may have further members that aren't given here. A pair of members is compared in the methods that have both. The methods disagree on it if two put it in opposite orders, each by more than any stated margin, and it's otherwise too close to tell if one is within that margin. Signs are counted likewise. A percentage is null where the mean size is within the margin. Agreement between methods doesn't show that they're right.", "quantities": [{"quantity": "standard potential against the hydrogen electrode, in V, with 12 outer waters", "methods_and_checks": ["Single points in def2-TZVPD and SMD water, with any CCSD(T) in a local approximation (DLPNO) and near its basis limit, on B3LYP-D4's structures and vibrations of the lowest forms that a learned potential proposed, at 25 °C. Any CCSD(T) has ωB97M-V's outer waters. All methods share their arrangements, which scatter by about 6 kJ/mol a solute, so small differences between members may be chance. Against 76 potentials that were measured, or follow from measured constants, ωB97M-V's values with 12 outer waters were 0.20 V off on average (34% of their mean size), with a mean error of +0.12. The other methods' average misses were: PBE0-D3(BJ) 0.19, r²SCAN-D4 0.31, CCSD(T) 0.08 (on 12). Between like-charged cases that differ only in the ion or the ligand, the 104 changes were off by 35% of their measured mean size, and 96% of the 83 of 0.2 V or more had the right sign. Within one oxidation state, the 46 changes were off by 14% of their measured mean size, and 100% of the 35 of 0.2 V or more had the right sign. The check of ωB97M-V, whose marks were 0.3 V, 50% and 85%, was passed."], "members": [{"member": "Ti", "note": "[TiF(OH)₄(H₂O)]⁻ + e⁻ ⇌ [TiF(OH)₄]²⁻ + H₂O.", "ωB97M-V": -0.97, "PBE0-D3(BJ)": -0.94, "r²SCAN-D4": -1.53}, {"member": "Ru", "note": "[RuF(OH)₄(H₂O)]⁻ + e⁻ ⇌ [RuF(OH)₄(H₂O)]²⁻. Its record lists a doubt.", "ωB97M-V": 0.15, "PBE0-D3(BJ)": -0.1, "r²SCAN-D4": -0.52}], "agreement": {"margin": 0.05, "all methods": {"on_each_member's_sign": {"agree": 1, "disagree": 1}, "on_each_pair's_order": {"agree": 1, "disagree": 0}}, "PBE0-D3(BJ) against ωB97M-V": {"on_each_member's_sign": {"agree": 1, "disagree": 1}, "on_each_pair's_order": {"agree": 1, "disagree": 0}, "mean_difference": -0.11, "mean_absolute_difference_as_percent_of_the_mean_size": 25.0, "mean_absolute_difference_in_changes_between_members_as_percent_of_their_mean_size": 25.0}, "r²SCAN-D4 against ωB97M-V": {"on_each_member's_sign": {"agree": 1, "disagree": 1}, "on_each_pair's_order": {"agree": 1, "disagree": 0}, "mean_difference": -0.615, "mean_absolute_difference_as_percent_of_the_mean_size": 109.8, "mean_absolute_difference_in_changes_between_members_as_percent_of_their_mean_size": 9.8}}}, {"quantity": "standard potential against the hydrogen electrode, in V, with no outer waters", "methods_and_checks": ["Single points in def2-TZVPD and SMD water, with any CCSD(T) in a local approximation (DLPNO) and near its basis limit, on B3LYP-D4's structures and vibrations of the lowest forms that a learned potential proposed, at 25 °C. Each species' form was chosen by ωB97M-V, allowing for outer waters, and so needn't be its lowest without them, or in another method. Against 76 potentials that were measured, or follow from measured constants, ωB97M-V's values with no outer waters were 0.47 V off on average (83% of their mean size), with a mean error of +0.43. The other methods' average misses were: PBE0-D3(BJ) 0.36, r²SCAN-D4 0.27, LC-ωPBE-D3(BJ) 0.44, CCSD(T) 0.29 (on 12). Between like-charged cases that differ only in the ion or the ligand, the 104 changes were off by 29% of their measured mean size, and 99% of the 83 of 0.2 V or more had the right sign. Within one oxidation state, the 46 changes were off by 18% of their measured mean size, and 100% of the 35 of 0.2 V or more had the right sign. The check of ωB97M-V, whose marks were 0.3 V, 50% and 85%, was missed."], "members": [{"member": "Ti", "note": "[TiF(OH)₄]⁻ + e⁻ ⇌ [TiF(OH)₄]²⁻.", "ωB97M-V": -1.39, "PBE0-D3(BJ)": -1.73, "r²SCAN-D4": -2.15, "LC-ωPBE-D3(BJ)": -1.47}, {"member": "Ru", "note": "[RuF(OH)₄(H₂O)]⁻ + e⁻ ⇌ [RuF(OH)₄(H₂O)]²⁻. Its record lists a doubt.", "ωB97M-V": -0.22, "PBE0-D3(BJ)": -0.71, "r²SCAN-D4": -1.07, "LC-ωPBE-D3(BJ)": -0.5}], "agreement": {"margin": 0.05, "all methods": {"on_each_member's_sign": {"agree": 2, "disagree": 0}, "on_each_pair's_order": {"agree": 1, "disagree": 0}}, "PBE0-D3(BJ) against ωB97M-V": {"on_each_member's_sign": {"agree": 2, "disagree": 0}, "on_each_pair's_order": {"agree": 1, "disagree": 0}, "mean_difference": -0.415, "mean_absolute_difference_as_percent_of_the_mean_size": 51.6, "mean_absolute_difference_in_changes_between_members_as_percent_of_their_mean_size": 12.8}, "r²SCAN-D4 against ωB97M-V": {"on_each_member's_sign": {"agree": 2, "disagree": 0}, "on_each_pair's_order": {"agree": 1, "disagree": 0}, "mean_difference": -0.805, "mean_absolute_difference_as_percent_of_the_mean_size": 100.0, "mean_absolute_difference_in_changes_between_members_as_percent_of_their_mean_size": 7.7}, "LC-ωPBE-D3(BJ) against ωB97M-V": {"on_each_member's_sign": {"agree": 2, "disagree": 0}, "on_each_pair's_order": {"agree": 1, "disagree": 0}, "mean_difference": -0.18, "mean_absolute_difference_as_percent_of_the_mean_size": 22.4, "mean_absolute_difference_in_changes_between_members_as_percent_of_their_mean_size": 17.1}}}]}